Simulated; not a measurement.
{"formula": "Pt3Ag2Au", "space_group": "P-3m1", "property": "Mössbauer parameters", "of": {"nucleus": "197Au"}, "method": {"name": "r²SCAN", "program": "dft", "known_error": "Those of linear gold(I) were 11 to 38% too small, and those of square-planar gold(III) up to 1.9 mm/s off, most of all where the measured one is near zero."}, "notes": ["Spin–orbit coupling is left out, which can move the gradients at and beside Pt and Au. In our tests it moved some heavy elements' by next to nothing, and Bi's in Bi₂Se₃ by over half."], "structure": {"cell": {"a": 2.8, "c": 14.24}, "sites": [["Pt", "1a", 0, 0, 0], ["Pt", "2d", "1/3", "2/3", 0.3318], ["Ag", "2d", "1/3", "2/3", 0.8337], ["Au", "1b", 0, 0, 0.5]], "relaxed_in": "r²SCAN", "starting_structure": "a calculated one from the Open Quantum Materials Database"}, "values": {"sites": {"Au": {"isomer_shift_mm_per_s": null, "quadrupole_splitting_mm_per_s": -0.23, "Vzz_1e21_V_per_m2": -2.2, "asymmetry": 0, "Vzz_axis": "along c"}}}, "ground_state": {"method": "r²SCAN", "program": "dft", "energy_above_hull_meV_per_atom": 16, "magnetic_order": "none"}, "notes_on_the_results": {"notes": ["The parameters are for atoms at rest. Velocities are for the γ ray of 77.3 keV. The splitting has the sign of eQVzz, for the ground level's tabulated quadrupole moment Q of +547 mb (Stone, IAEA, INDC(NDS)-0833, 2021).", "At Au the isomer shift comes out as −0.97 mm/s.", "By Löwdin's projections in the DFT code, Au's d orbitals hold 9.74 electrons, and dxy + dx²−y² − (dxz + dyz)/2 − dz² is +0.01, with z along the axis of Vzz. These counts move charge from anions to cations, so they compare only between sites with like neighbours, and to about 0.03 electron. A positive imbalance makes Vzz more positive, but uneven p orbitals, which aren't counted, often outweigh it.", "The isomer shift is against a source in Pt, from the density at the nucleus by a straight line that is fitted to the measured shifts of 12 sites. It misses those by nearly a fifth of their range, so the shift isn't given as a value."]}, "run_times": {"this_property": ["r²SCAN single point with electric field gradients (6 atoms, 4,500 k-points): 2.1 min on 4 vCPUs (Intel Xeon).", "r²SCAN single point with electric field gradients on a coarser k-mesh as a check (6 atoms, 2,304 k-points): 83 s on 4 vCPUs (Intel Xeon).", "r²SCAN single point (6 atoms, 972 k-points): 17 s on 4 vCPUs (AMD EPYC).", "Together these used 15 vCPU-minutes."]}}